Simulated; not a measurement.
{"formula": "CoGe", "space_group": "C2/m", "property": "electric field gradients and quadrupole couplings", "method": {"name": "r²SCAN", "program": "dft", "known_error": "In our tests on 74 crystals, none a known magnet or with a U, 83 quadrupole couplings lay typically 10% from the measured ones, but small ones can be far off, and in four salts with nearly degenerate d orbitals Fe's Mössbauer splittings were mostly 1.6 to 3 times too large."}, "notes": ["The gradients are for atoms at rest. Vzz is the tensor's principal value of largest size. A coupling is the size of eQVzz/h, for the isotope's tabulated quadrupole moment Q (Stone, IAEA, INDC(NDS)-0833, 2021).", "The gradients are those of the magnetic state, whose order, uneven filling of the orbitals or slight distortion can give a site a gradient or an asymmetry that the structure's symmetry forbids. Where it makes a site's atoms differ, the largest is given. An NQR line leaves out the hyperfine field of that order, which would split it.", "The remaining notes are on the crystal's structure and ground state.", "A crystal with this formula and space group has been made, but this one began from another, predicted structure, and needn't have the same arrangement of atoms.", "r²SCAN puts the magnetic metals Cr, Fe and Co too low in energy beside many of their compounds, so one that has been made can seem unstable, most of all where that element is among its competing phases.", "r²SCAN can give a metal moments that are too large, or that the real one lacks, and can choose the wrong order."], "caution": "Some of these results are doubtful; see the notes after them.", "structure": {"cell": {"a": 8.495, "b": 2.917, "c": 4.047, "beta": 103.25}, "sites": [["Co", "4i", 0.1128, 0, 0.299], ["Ge", "4i", 0.3786, 0, 0.1955]], "relaxed_in": "r²SCAN", "starting_structure": "a calculated one from the Alexandria database"}, "values": {"sites": {"Co": {"Vzz_1e21_V_per_m2": 1.41, "asymmetry": 0.31, "Vzz_axis": "along b", "isotope": "59Co", "quadrupole_coupling_size_MHz": 14.3, "highest_NQR_line_MHz": 3.04}, "Ge": {"Vzz_1e21_V_per_m2": -7.33, "asymmetry": 0.05, "isotope": "73Ge", "quadrupole_coupling_size_MHz": 34.7, "highest_NQR_line_MHz": 5.79}}}, "ground_state": {"method": "r²SCAN", "program": "dft", "energy_above_hull_meV_per_atom": 175, "magnetic_order": "antiferromagnetic"}, "notes_on_the_results": {"notes": ["By Löwdin's projections, Co's d orbitals hold 8.03 electrons, and dxy + dx²−y² − (dxz + dyz)/2 − dz² is −0.02, with z along the axis of Vzz. These counts move charge from anions to cations, so they compare only between sites with like neighbours, and to about 0.03 electron. A positive imbalance makes Vzz more positive, but uneven p orbitals, which aren't counted, often outweigh it.", "At Ge, a coarser mesh of k-points may change the gradient by up to a quarter, or by 0.04 × 10²¹ V/m² where it is small.", "The remaining notes are on the crystal's structure and ground state.", "The crystal lies 175 meV per atom above another structure of this formula, one built by analogy with a form of NiGe, in space group Pnma.", "Another structure of this formula, one from the Materials Project in space group P2_13, lies 90 meV per atom below the crystal."]}, "run_times": {"this_property": ["r²SCAN single point with electric field gradients, 2 runs (8 atoms, spin-polarised): 47 s (1,872 k-points) and 58 s (3,808 k-points) on 16 vCPUs (AMD EPYC).", "r²SCAN single point (8 atoms, 2,340 k-points, spin-polarised): 1.8 min on 16 vCPUs (Intel Xeon).", "Together these used 56 vCPU-minutes."]}}